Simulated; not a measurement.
{"formula": "K2TlNi3F12", "space_group": "R-3m", "property": "magnetic ground state among collinear orders", "method": {"name": "r²SCAN+U (U = 2.4 eV on Ni)", "program": "dft", "known_error": "On oxides and halides with a U in our tests, it told rightly whether a magnet has a net moment or is an antiferromagnet in 158 of 184, missed measured ordered moments by 0.3 μB on average, and gave an order to 10 of 11 that really have none. Its competing phases and elements may have used any of our builds. Put on one zero, their energies agreed within 0.13 meV per atom in nine of ten, but about one magnetic run in fifty ended in another state."}, "notes": ["The moments are spins alone, and a site's is that within a sphere whose radius is about 0.4 of its atom's shortest bond.", "A label such as F2 counts that element's sites, in the structure's order.", "The values with spin–orbit coupling rest on a further run, with no atom moved and the spins started along c. All the others leave it out.", "The polarisation is averaged over about 0.1 eV."], "caution": "Some of these results are doubtful; see the notes after them.", "values": {"magnetic_order": "ferromagnetic", "kind_of_order_is_decided_in_this_method": false, "net_moment_μB_per_formula_unit": 5.0, "magnetisation_T": 0.22, "site_moments_μB": {"Ni": 1.53, "F2": 0.04}, "spin_polarisation_at_fermi_level_percent": 100, "whole_band_gap_of_the_insulating_spin_eV": 3.15, "with_spin_orbit": {"sizes_of_spin_moments_μB": {"Ni": 1.53}, "net_spin_moment_μB_per_formula_unit": 5.0}, "without_it_on_the_same_k_points": {"sizes_of_spin_moments_μB": {"Ni": 1.53}, "net_spin_moment_μB_per_formula_unit": 5.0}, "list_of_orders": [{"order": "spins opposed in none of the Ni–Ni pairs at 3.62 Å and all at 6.29 Å", "energy_meV_per_magnetic_atom": -0.3}, {"order": "parallel spins", "energy_meV_per_magnetic_atom": 0}, {"order": "spins opposed in 1/3 of the Ni–Ni pairs at 3.62 Å and 5/6 at 6.29 Å", "energy_meV_per_magnetic_atom": 36}, {"order": "spins opposed in 1/3 of the Ni–Ni pairs at 3.62 Å and 2/3 at 6.29 Å", "energy_meV_per_magnetic_atom": 36}]}, "structure": {"cell": {"a": 7.232, "c": 17.813}, "sites": [["K", "6c", 0, 0, 0.383], ["Tl", "3a", 0, 0, 0], ["Ni", "9d", 0.5, 0, 0.5], ["F", "18h", 0.1301, 0.8699, 0.1712], ["F", "18h", 0.1566, 0.8434, 0.9455]], "relaxed_in": "r²SCAN+U (U = 2.4 eV on Ni)", "starting_structure": "a calculated one from the Alexandria database"}, "ground_state": {"method": "r²SCAN+U", "program": "dft", "energy_above_hull_meV_per_atom": 52}, "notes_on_the_results": {"notes": ["By their coarse meshes of k-points, the list's energies can be several meV off.", "The magnetic order is undecided, since the lowest states are too close to rank with confidence. One of them has opposed spins and no net moment, and the values are for another. The pairs that F bridges at over 140° are Ni–F–Ni at 3.62 Å (144°).", "No state is clearly lower than this one, of those found from ten collinear starts. The list's distances and energies, per Ni, are from rougher runs with fewer k-points, on the structure relaxed from parallel spins. With the full k-points, and relaxed only where that promised a gain, the best other state lies 0.2 meV per Ni lower. That is so slight that parallel spins are shown by convention. The list leaves out further states, from +36 up.", "The electrons with a U may settle in several states, and this is the lowest that a search found in this cell.", "It is a half-metal, with its gap in the minority spin.", "The crystal comes out as a metal with its U, which suits insulators: a U favours moments, and an order of charges or orbitals that would open a gap can be missed."]}}